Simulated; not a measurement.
{"material": "monolayer SnS on In(101)", "family": "contacts to monolayer semiconductors", "design": {"channel": "SnS", "contact": "In", "face": null}, "system": "monolayer SnS on In(101)", "channel": "SnS", "contact": "In", "contact_structure": "body-centred tetragonal", "contact_face": "(101)", "method": "One unstrained sheet on a slab of the contact, relaxed in r²SCAN+rVV10 by our DFT code, with 0.1 eV of Gaussian smearing, from a structure that the learned potential PET-MAD had chosen and relaxed. The free sheet's HSE06 band edges, with spin–orbit shifts from r²SCAN in VASP, are placed by the electrostatic potential at the sheet's innermost atoms. The values are the cells' weighted mean.", "check_against_measurements": {"summary": "Against published spectra of 18 monolayers on clean conductors (such as those of Bruix et al.), hole barriers were 0.20 eV off (root mean square, and 0.64 at worst), and the change from one channel to another 0.13 eV off, while three monolayer transistors' electron barriers (Xing et al. and Liu et al.) were 0.16 to 0.63 eV under the calculated ones. The change from one contact to another is much less sure: in those spectra it was 0.23 eV off, no better than predicting no change (0.20), and in devices, mostly of thicker flakes that were calculated as one sheet, it was 0.34 eV off against 0.42, a gain that rests on one laboratory's series, with only 5 of 14 large calculated changes measured at half their size or more. One more measured contact gave no result, as its relaxation didn't settle. A later comparison, with one spectrum each of MoSSe, WSSe, PtTe₂, phosphorene, arsenene and PbI₂ (such as that of Sakano et al.), was worse: their hole barriers were 0.38 eV off (0.73 for phosphorene), and a change of channel 0.41 eV, against 0.73 for predicting none. Beyond those, only the dichalcogenides of Mo and W, PtSe₂, InSe and GaSe were compared. The other properties, the metallic compounds and most of the other contacts weren't.", "properties": {"electron barrier": {"bar": "missed, with an error of 0.23 eV in a change of contact in spectra, against 0.20 for predicting no change, though it met the bar in devices and, over all the spectra, for a change of channel", "least_change_taken_as_resolved": "0.45 eV"}, "hole barrier": {"bar": "missed, with an error of 0.23 eV in a change of contact in spectra, against 0.20 for predicting no change, though it met the bar in devices and, over all the spectra, for a change of channel", "least_change_taken_as_resolved": "0.45 eV"}}, "failed": {"a barrier's change between two contacts, against spectra": "an error in a change of 0.23 eV, against a bar of 0.40 and 0.20 for predicting no change, though it beat that against devices"}}, "limits": "This is an ideal, clean and static contact to an undoped sheet, unlike a metal that is evaporated straight onto one. The free sheet's edges are moved rigidly, which leaves out the contact's screening of the gap and the mixing of their states. Barriers read from transistors can be far lower. Only pure Fe, Co and Ni have spin, and no charge density wave is looked for, though a contact's free top layer can relax into one. The sheet can shift one thin slab's work function by up to about 0.3 eV.", "definitions": "The electron barrier is the sheet's conduction edge less the Fermi level, and the hole barrier the Fermi level less its valence edge. The spacing is between the two facing planes of atoms. The work of separation parts the two without letting either relax.", "free_sheet": {"structure": "puckered", "lattice_A": [3.959, 4.351], "ionisation_energy_eV": 5.134, "electron_affinity_eV": 2.996}, "values": {"electron_barrier_eV": 0.725, "hole_barrier_eV": 1.413, "work_function_of_slab_underside_eV": 3.934, "vacuum_level_change_on_adding_sheet_eV": -0.086, "rigid_work_of_separation_J_per_m2": 0.5, "spacing_between_outer_planes_A": 3.147}, "cells": [{"contact_thickness": "4 planes", "contact_strains": [-0.0003, -0.0119], "area_A2": 103.35, "weight": 0.5, "values": {"electron_barrier_eV": 0.703, "hole_barrier_eV": 1.435, "work_function_of_slab_underside_eV": 3.889, "vacuum_level_change_on_adding_sheet_eV": -0.083, "rigid_work_of_separation_J_per_m2": 0.49, "spacing_between_outer_planes_A": 3.136}, "largest_force_eV_per_A": 0.028, "structure_from_learned_potential": {"cell_A": [[0.0, 8.701, 0.0], [-11.878, 0.0, 0.0], [0.0, 0.0, 28.217]], "symbols": ["Sn", "Sn", "S", "S", "Sn", "Sn", "S", "S", "Sn", "Sn", "S", "S", "Sn", "Sn", "S", "S", "Sn", "Sn", "S", "S", "Sn", "Sn", "S", "S", "In", "In", "In", "In", "In", "In", "In", "In", "In", "In", "In", "In", "In", "In", "In", "In", "In", "In", "In", "In", "In", "In", "In", "In", "In", "In", "In", "In", "In", "In", "In", "In", "In", "In", "In", "In", "In", "In", "In", "In", "In", "In", "In", "In"], "positions_A": [[-17.367, 5.789, 18.284], [-15.386, 7.981, 21.198], [-17.363, 6.208, 20.835], [-15.375, 8.35, 18.618], [-17.361, 10.115, 18.279], [-15.393, 12.309, 21.188], [-17.372, 10.561, 20.833], [-15.396, 12.697, 18.596], [-13.403, 5.764, 18.29], [-11.43, 7.974, 21.17], [-13.408, 6.213, 20.832], [-11.426, 8.355, 18.573], [-13.405, 10.154, 18.249], [-11.437, 12.321, 21.217], [-13.408, 10.557, 20.822], [-11.427, 12.699, 18.643], [-9.452, 5.783, 18.25], [-7.481, 7.956, 21.209], [-9.456, 6.207, 20.824], [-7.474, 8.346, 18.628], [-9.434, 10.132, 18.299], [-7.469, 12.332, 21.181], [-9.446, 10.563, 20.84], [-7.464, 12.699, 18.591], [-1.838, 6.043, 15.15], [-0.772, 2.808, 15.204], [0.352, -0.366, 15.203], [-5.138, 6.767, 15.219], [-3.935, 3.652, 15.188], [-2.949, 0.408, 15.116], [-8.272, 7.623, 15.167], [-7.269, 4.375, 15.141], [-6.135, 1.321, 15.143], [-10.476, 5.212, 15.116], [-9.457, 2.058, 15.186], [-3.427, 7.489, 12.401], [-2.347, 4.325, 12.401], [-1.267, 1.161, 12.401], [-6.666, 8.28, 12.401], [-5.587, 5.116, 12.401], [-4.507, 1.952, 12.401], [-9.906, 0.37, 12.401], [-8.826, 5.907, 12.401], [-7.746, 2.743, 12.401], [-0.188, 6.698, 12.401], [-10.986, 3.534, 12.401], [-4.694, 8.649, 9.733], [-3.615, 5.485, 9.733], [-2.535, 2.321, 9.733], [-7.934, 0.739, 9.733], [-6.854, 6.276, 9.733], [-5.774, 3.112, 9.733], [-11.173, 1.53, 9.733], [-10.094, 7.067, 9.733], [-9.014, 3.903, 9.733], [-1.455, 7.858, 9.733], [-0.375, 4.694, 9.733], [-5.962, 1.109, 7.0], [-4.882, 6.646, 7.0], [-3.802, 3.482, 7.0], [-9.201, 1.9, 7.0], [-8.121, 7.437, 7.0], [-7.042, 4.273, 7.0], [-0.563, 2.691, 7.0], [-11.361, 8.228, 7.0], [-10.281, 5.064, 7.0], [-2.722, 0.318, 7.0], [-1.643, 5.855, 7.0]]}, "structure_after_dft": {"cell_A": [[0.0, 8.701, 0.0], [-11.878, 0.0, 0.0], [0.0, 0.0, 28.217]], "symbols": ["Sn", "Sn", "S", "S", "Sn", "Sn", "S", "S", "Sn", "Sn", "S", "S", "Sn", "Sn", "S", "S", "Sn", "Sn", "S", "S", "Sn", "Sn", "S", "S", "In", "In", "In", "In", "In", "In", "In", "In", "In", "In", "In", "In", "In", "In", "In", "In", "In", "In", "In", "In", "In", "In", "In", "In", "In", "In", "In", "In", "In", "In", "In", "In", "In", "In", "In", "In", "In", "In", "In", "In", "In", "In", "In", "In"], "positions_A": [[-17.343, 5.755, 18.22], [-15.368, 7.928, 21.157], [-17.35, 6.173, 20.778], [-15.366, 8.322, 18.597], [-17.333, 10.094, 18.225], [-15.358, 12.272, 21.138], [-17.342, 10.54, 20.792], [-15.361, 12.7, 18.567], [-13.372, 5.747, 18.238], [-11.397, 7.931, 21.123], [-13.382, 6.187, 20.794], [-11.402, 8.334, 18.542], [-13.392, 10.094, 18.181], [-11.415, 12.271, 21.158], [-13.389, 10.523, 20.752], [-11.403, 12.691, 18.603], [-9.425, 5.742, 18.185], [-7.453, 7.919, 21.154], [-9.427, 6.182, 20.762], [-7.44, 8.354, 18.595], [-9.415, 10.103, 18.232], [-7.446, 12.285, 21.136], [-9.429, 10.53, 20.786], [-7.443, 12.674, 18.562], [-1.917, 6.06, 15.045], [-0.809, 2.839, 15.093], [0.282, -0.325, 15.114], [-5.154, 6.804, 15.088], [-4.014, 3.643, 15.104], [-3.0, 0.451, 15.075], [-8.338, 7.616, 15.087], [-7.314, 4.41, 15.101], [-6.225, 1.312, 15.043], [-10.551, 5.243, 15.047], [-9.498, 2.106, 15.06], [-3.427, 7.489, 12.373], [-2.347, 4.325, 12.373], [-1.267, 1.161, 12.373], [-6.666, 8.28, 12.373], [-5.587, 5.116, 12.373], [-4.507, 1.952, 12.373], [-9.906, 0.37, 12.373], [-8.826, 5.907, 12.373], [-7.746, 2.743, 12.373], [-0.188, 6.698, 12.373], [-10.986, 3.534, 12.373], [-4.694, 8.649, 9.808], [-3.615, 5.485, 9.808], [-2.535, 2.321, 9.808], [-7.934, 0.739, 9.808], [-6.854, 6.276, 9.808], [-5.774, 3.112, 9.808], [-11.173, 1.53, 9.808], [-10.094, 7.067, 9.808], [-9.014, 3.903, 9.808], [-1.455, 7.858, 9.808], [-0.375, 4.694, 9.808], [-5.962, 1.109, 7.148], [-4.882, 6.646, 7.148], [-3.802, 3.482, 7.148], [-9.201, 1.9, 7.148], [-8.121, 7.437, 7.148], [-7.042, 4.273, 7.148], [-0.563, 2.691, 7.148], [-11.361, 8.228, 7.148], [-10.281, 5.064, 7.148], [-2.722, 0.318, 7.148], [-1.643, 5.855, 7.148]]}}, {"contact_thickness": "5 planes", "contact_strains": [-0.0003, -0.0119], "area_A2": 103.35, "weight": 0.5, "values": {"electron_barrier_eV": 0.747, "hole_barrier_eV": 1.391, "work_function_of_slab_underside_eV": 3.98, "vacuum_level_change_on_adding_sheet_eV": -0.09, "rigid_work_of_separation_J_per_m2": 0.51, "spacing_between_outer_planes_A": 3.158}, "largest_force_eV_per_A": 0.026, "structure_from_learned_potential": {"cell_A": [[0.0, 8.701, 0.0], [-11.878, 0.0, 0.0], [0.0, 0.0, 30.993]], "symbols": ["Sn", "Sn", "S", "S", "Sn", "Sn", "S", "S", "Sn", "Sn", "S", "S", "Sn", "Sn", "S", "S", "Sn", "Sn", "S", "S", "Sn", "Sn", "S", "S", "In", "In", "In", "In", "In", "In", "In", "In", "In", "In", "In", "In", "In", "In", "In", "In", "In", "In", "In", "In", "In", "In", "In", "In", "In", "In", "In", "In", "In", "In", "In", "In", "In", "In", "In", "In", "In", "In", "In", "In", "In", "In", "In", "In", "In", "In", "In", "In", "In", "In", "In", "In", "In", "In", "In"], "positions_A": [[-17.732, 6.128, 21.062], [-15.755, 8.324, 23.974], [-17.733, 6.553, 23.612], [-15.748, 8.693, 21.396], [-17.738, 10.46, 21.053], [-15.759, 12.652, 23.963], [-17.741, 10.899, 23.608], [-15.765, 13.035, 21.374], [-13.768, 6.103, 21.065], [-11.798, 8.311, 23.945], [-13.779, 6.55, 23.607], [-11.801, 8.689, 21.351], [-13.779, 10.486, 21.02], [-11.805, 12.665, 23.993], [-13.775, 10.902, 23.593], [-11.792, 13.043, 21.421], [-9.814, 6.122, 21.018], [-7.85, 8.302, 23.982], [-9.822, 6.548, 23.592], [-7.846, 8.688, 21.402], [-9.814, 10.467, 21.074], [-7.838, 12.67, 23.958], [-9.818, 10.902, 23.614], [-7.828, 13.039, 21.37], [-2.069, 6.282, 17.917], [-1.046, 3.045, 17.983], [0.09, -0.102, 17.932], [-5.407, 7.009, 17.989], [-4.196, 3.926, 17.924], [-3.204, 0.631, 17.853], [-8.534, 7.894, 17.91], [-7.523, 4.615, 17.908], [-6.356, 1.565, 17.9], [-10.718, 5.45, 17.872], [-9.706, 2.314, 17.955], [-3.427, 7.489, 15.16], [-2.347, 4.325, 15.16], [-1.267, 1.161, 15.16], [-6.666, 8.28, 15.16], [-5.587, 5.116, 15.16], [-4.507, 1.952, 15.16], [-9.906, 0.37, 15.16], [-8.826, 5.907, 15.16], [-7.746, 2.743, 15.16], [-0.188, 6.698, 15.16], [-10.986, 3.534, 15.16], [-4.694, 8.649, 12.447], [-3.615, 5.485, 12.447], [-2.535, 2.321, 12.447], [-7.934, 0.739, 12.447], [-6.854, 6.276, 12.447], [-5.774, 3.112, 12.447], [-11.173, 1.53, 12.447], [-10.094, 7.067, 12.447], [-9.014, 3.903, 12.447], [-1.455, 7.858, 12.447], [-0.375, 4.694, 12.447], [-5.962, 1.109, 9.748], [-4.882, 6.646, 9.748], [-3.802, 3.482, 9.748], [-9.201, 1.9, 9.748], [-8.121, 7.437, 9.748], [-7.042, 4.273, 9.748], [-0.563, 2.691, 9.748], [-11.361, 8.228, 9.748], [-10.281, 5.064, 9.748], [-2.722, 0.318, 9.748], [-1.643, 5.855, 9.748], [-7.229, 2.269, 7.0], [-6.15, 7.806, 7.0], [-5.07, 4.642, 7.0], [-10.469, 3.06, 7.0], [-9.389, 8.597, 7.0], [-8.309, 5.433, 7.0], [-1.83, 3.851, 7.0], [-0.75, 0.687, 7.0], [-11.549, 6.224, 7.0], [-3.99, 1.478, 7.0], [-2.91, 7.015, 7.0]]}, "structure_after_dft": {"cell_A": [[0.0, 8.701, 0.0], [-11.878, 0.0, 0.0], [0.0, 0.0, 30.993]], "symbols": ["Sn", "Sn", "S", "S", "Sn", "Sn", "S", "S", "Sn", "Sn", "S", "S", "Sn", "Sn", "S", "S", "Sn", "Sn", "S", "S", "Sn", "Sn", "S", "S", "In", "In", "In", "In", "In", "In", "In", "In", "In", "In", "In", "In", "In", "In", "In", "In", "In", "In", "In", "In", "In", "In", "In", "In", "In", "In", "In", "In", "In", "In", "In", "In", "In", "In", "In", "In", "In", "In", "In", "In", "In", "In", "In", "In", "In", "In", "In", "In", "In", "In", "In", "In", "In", "In", "In"], "positions_A": [[-17.728, 6.133, 21.006], [-15.754, 8.301, 23.924], [-17.736, 6.541, 23.572], [-15.752, 8.692, 21.35], [-17.739, 10.438, 21.002], [-15.756, 12.63, 23.909], [-17.741, 10.894, 23.57], [-15.762, 13.039, 21.321], [-13.773, 6.089, 21.01], [-11.791, 8.292, 23.889], [-13.775, 6.548, 23.568], [-11.79, 8.698, 21.294], [-13.78, 10.48, 20.983], [-11.803, 12.638, 23.936], [-13.781, 10.884, 23.564], [-11.803, 13.035, 21.368], [-9.827, 6.107, 20.979], [-7.848, 8.278, 23.929], [-9.826, 6.535, 23.563], [-7.846, 8.682, 21.353], [-9.806, 10.46, 21.008], [-7.833, 12.655, 23.897], [-9.813, 10.898, 23.565], [-7.825, 13.053, 21.308], [-2.119, 6.276, 17.807], [-1.071, 3.081, 17.847], [0.016, -0.061, 17.901], [-5.414, 7.029, 17.846], [-4.271, 3.926, 17.875], [-3.251, 0.682, 17.826], [-8.589, 7.891, 17.837], [-7.574, 4.652, 17.866], [-6.431, 1.555, 17.804], [-10.771, 5.489, 17.807], [-9.732, 2.318, 17.823], [-3.427, 7.489, 15.112], [-2.347, 4.325, 15.112], [-1.267, 1.161, 15.112], [-6.666, 8.28, 15.112], [-5.587, 5.116, 15.112], [-4.507, 1.952, 15.112], [-9.906, 0.37, 15.112], [-8.826, 5.907, 15.112], [-7.746, 2.743, 15.112], [-0.188, 6.698, 15.112], [-10.986, 3.534, 15.112], [-4.694, 8.649, 12.463], [-3.615, 5.485, 12.463], [-2.535, 2.321, 12.463], [-7.934, 0.739, 12.463], [-6.854, 6.276, 12.463], [-5.774, 3.112, 12.463], [-11.173, 1.53, 12.463], [-10.094, 7.067, 12.463], [-9.014, 3.903, 12.463], [-1.455, 7.858, 12.463], [-0.375, 4.694, 12.463], [-5.962, 1.109, 9.839], [-4.882, 6.646, 9.839], [-3.802, 3.482, 9.839], [-9.201, 1.9, 9.839], [-8.121, 7.437, 9.839], [-7.042, 4.273, 9.839], [-0.563, 2.691, 9.839], [-11.361, 8.228, 9.839], [-10.281, 5.064, 9.839], [-2.722, 0.318, 9.839], [-1.643, 5.855, 9.839], [-7.229, 2.269, 7.142], [-6.15, 7.806, 7.142], [-5.07, 4.642, 7.142], [-10.469, 3.06, 7.142], [-9.389, 8.597, 7.142], [-8.309, 5.433, 7.142], [-1.83, 3.851, 7.142], [-0.75, 0.687, 7.142], [-11.549, 6.224, 7.142], [-3.99, 1.478, 7.142], [-2.91, 7.015, 7.142]]}}], "run_times": ["starting structure from the learned potential PET-MAD, 2 runs (68 to 79 atoms): 40 to 46 s each on 16 vCPUs (AMD EPYC).", "r²SCAN+rVV10 relaxation in our DFT code, 2 runs (68 to 79 atoms): 529 to 789 s each on 16 vCPUs (Intel Xeon).", "r²SCAN+rVV10 single point in our DFT code, 2 runs (68 to 79 atoms): 92 to 150 s each on 60 vCPUs (Intel Xeon).", "r²SCAN+rVV10 single points on the whole and its two parts in our DFT code (68 atoms): 233 s on 16 vCPUs (Intel Xeon).", "r²SCAN+rVV10 single points on the whole and its two parts in our DFT code (79 atoms): 416 s on 16 vCPUs (Intel Xeon)."]}